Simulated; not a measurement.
{"formula": "YMg4Pt", "space_group": "Pmma", "property": "electric field gradients and quadrupole couplings", "method": {"name": "r²SCAN", "program": "dft", "known_error": "These runs use's own PAW data, which differ from the ground state's."}, "notes": ["The gradients are for atoms at rest. Vzz is the tensor's principal value of largest size. A coupling is the size of eQVzz/h, for the isotope's tabulated quadrupole moment Q (Stone, IAEA, INDC(NDS)-0833, 2021). A site's number counts its element's sites in the structure's order.", "Spin–orbit coupling is left out, which can move the gradients at and beside Pt. In our tests it moved some heavy elements' by next to nothing, and Bi's in Bi₂Se₃ by over half.", "We haven't compared a gradient at Pt with measurement, so the known error doesn't cover it."], "caution": "Some of these results are doubtful; see the notes after them.", "values": {"sites": {"Y": {"Vzz_1e21_V_per_m2": 5.99, "asymmetry": 0.57}, "Mg1": {"Vzz_1e21_V_per_m2": -2.94, "asymmetry": 0.13, "isotope": "25Mg", "quadrupole_coupling_size_MHz": 14.1, "highest_NQR_line_MHz": 4.23}, "Mg2": {"Vzz_1e21_V_per_m2": 1.02, "asymmetry": 0.36, "isotope": "25Mg", "quadrupole_coupling_size_MHz": 4.89, "highest_NQR_line_MHz": 1.43}, "Mg3": {"Vzz_1e21_V_per_m2": 1.3, "asymmetry": 0.14, "isotope": "25Mg", "quadrupole_coupling_size_MHz": 6.27, "highest_NQR_line_MHz": 1.87}, "Pt": {"Vzz_1e21_V_per_m2": -7.7, "asymmetry": 0.6, "Vzz_axis": "along a"}}}, "structure": {"cell": {"a": 8.67, "b": 4.209, "c": 7.353}, "sites": [["Y", "2e", 0.25, 0, 0.4065], ["Mg", "2a", 0, 0, 0], ["Mg", "2f", 0.25, 0.5, 0.0468], ["Mg", "4j", 0.0641, 0.5, 0.6956], ["Pt", "2e", 0.25, 0, 0.7926]], "relaxed_in": "r²SCAN", "starting_structure": "a guess, made by putting other elements into a known structure and scaling its cell"}, "ground_state": {"method": "r²SCAN", "program": "dft", "energy_above_hull_meV_per_atom": 29, "magnetic_order": "none"}, "notes_on_the_results": {"notes": ["By Löwdin's projections in the DFT code, Pt's d orbitals hold 9.42 electrons, and dxy + dx²−y² − (dxz + dyz)/2 − dz² is −0.04, with z along the axis of Vzz. These counts move charge from anions to cations, so they compare only between sites with like neighbours, and to about 0.03 electron. A positive imbalance makes Vzz more positive, but uneven p orbitals, which aren't counted, often outweigh it.", "The gradient at Pt is what is left of large parts that cancel.", "At Y, Mg1, Mg2 and Mg3, a coarser mesh of k-points may change the gradient by up to a quarter, or by 0.04 × 10²¹ V/m² where it is small."]}, "run_times": {"this_property": ["r²SCAN single point with electric field gradients (12 atoms, 720 k-points): 63 s on 4 vCPUs (Intel Xeon).", "r²SCAN single point with electric field gradients on a coarser k-mesh as a check (12 atoms, 320 k-points): 18 s on 4 vCPUs (Intel Xeon).", "r²SCAN single point (12 atoms, 320 k-points): 32 s on 4 vCPUs (AMD EPYC).", "Together these used 7.5 vCPU-minutes."]}}